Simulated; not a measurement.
{"formula": "K4Ce3ScS8", "space_group": "R-3m", "property": "Bader charges", "method": {"name": "r²SCAN+rVV10, with Bader's analysis of the density", "program": "our DFT code", "known_error": "In our tests on over 100 crystals, our DFT code's and VASP's mean charges of an element differed by 0.01 e in the median, and by about 0.3 e at most, in perchlorates, where our DFT code's match a calculation with all the electrons."}, "notes": ["A Bader charge is not an oxidation state: in a salt it's usually smaller, and in an alloy it also counts how the atoms share the space.", "Our own script averages the atoms' charges, and gives any maximum of the density on a bond between two like atoms of a non-metal or metalloid to those atoms.", "The remaining notes are on the crystal's structure and ground state.", "r²SCAN leaves the 4f electron of trivalent Ce at the Fermi level, which can make an insulator a metal. A partly filled 4f shell has several states in r²SCAN, and a calculation can end in one that is up to 0.1 eV per atom above the lowest.", "Beside the open 4f shell of trivalent Ce, Eu or Yb, the gap in r²SCAN+rVV10 usually opens at the 4f levels, and was 4 to 8 times too narrow in our tests on five oxides.", "r²SCAN+rVV10 can choose the wrong magnetic order, or give one to a crystal that really has none."], "caution": "The crystal's structure or ground state is in some doubt; see the notes after the results.", "structure": {"cell": {"a": 8.238, "c": 21.785}, "sites": [["K", "3a", 0, 0, 0], ["K", "9e", 0.5, 0, 0], ["Ce", "9d", 0.5, 0, 0.5], ["Sc", "3b", 0, 0, 0.5], ["S", "6c", 0, 0, 0.2378], ["S", "18h", 0.1567, 0.8433, 0.5678]], "relaxed_in": "r²SCAN+rVV10", "starting_structure": "a calculated one from the Alexandria database"}, "values": {"mean_charges_e": {"K": 0.8, "Ce": 1.87, "Sc": 1.91, "S": -1.34}, "mean_basin_volumes_Å3": {"K": 21.1, "Ce": 20.4, "Sc": 10.9, "S": 33.8}}, "ground_state": {"method": "r²SCAN+rVV10", "program": "our DFT code", "energy_above_hull_meV_per_atom": 25, "magnetic_order": "ferrimagnetic", "kind_of_order_is_decided_in_this_method": false}, "notes_on_the_results": {"notes": ["The remaining notes are on the crystal's structure and ground state.", "The magnetic order is undecided, since the lowest states are too close to rank with confidence.", "The magnetic order is in doubt, since the runs that ranked the orders may have filled the orbitals differently."]}, "run_times": {"this_property": ["Our DFT code, r²SCAN+rVV10 single point with Bader charges (16 atoms, 128 k-points, spin-polarised): 2.7 min on 16 vCPUs (Intel Xeon)."]}}